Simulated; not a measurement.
{"formula": "TiTa2Rh5", "space_group": "Pbam", "property": "Bader charges", "method": {"name": "r²SCAN, with Bader's analysis of the density", "program": "our DFT code", "known_error": "In our tests on over 100 crystals, our DFT code's and VASP's mean charges of an element differed by 0.01 e in the median, and by about 0.3 e at most, in perchlorates, where our DFT code's match a calculation with all the electrons."}, "notes": ["Sites are numbered by element in the order of the structure's list, and are given only where an element's atoms differ by 0.05 e or more.", "A Bader charge is not an oxidation state: in a salt it's usually smaller, and in an alloy it also counts how the atoms share the space.", "Our own script averages the atoms' charges, and gives any maximum of the density on a bond between two like atoms of a non-metal or metalloid to those atoms.", "Electrons between the atoms, as in an electride, count as an atom's unless the density has a maximum there.", "The values leave out spin–orbit coupling."], "structure": {"cell": {"a": 5.439, "b": 10.672, "c": 4.117}, "sites": [["Ti", "2a", 0, 0, 0], ["Ta", "4h", 0.1698, 0.3551, 0.5], ["Rh", "2c", 0, 0.5, 0], ["Rh", "4g", 0.0856, 0.7599, 0], ["Rh", "4h", 0.1861, 0.1051, 0.5]], "relaxed_in": "r²SCAN", "starting_structure": "a calculated one from the Alexandria database"}, "values": {"mean_charges_e": {"Ti": 1.53, "Ta": 1.49, "Rh": -0.9}, "charges_of_unlike_sites_e": {"Rh1": -0.89, "Rh2": -0.81, "Rh3": -1.0}, "mean_basin_volumes_Å3": {"Ti": 8.8, "Ta": 12.8, "Rh": 17.0}}, "ground_state": {"method": "r²SCAN", "program": "our DFT code", "energy_above_hull_meV_per_atom": 11, "magnetic_order": "none"}, "run_times": {"this_property": ["Our DFT code, r²SCAN single point with Bader charges (16 atoms, 378 k-points): 17 s on 16 vCPUs (AMD EPYC)."]}}